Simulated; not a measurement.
{"formula": "RbIrO4", "space_group": "C2/c", "property": "effective masses", "method": {"name": "r²SCAN without spin–orbit coupling or phonons, as the bare bands' conductivity masses, averaged over each edge's carriers at 300 K", "program": "The DFT code and BoltzTraP2 26.3.1"}, "notes": ["A carrier's mass is the harmonic mean over directions.", "The distance to the next band is the least at one k-point, among the states within 0.1 eV of the edge.", "Spin–orbit coupling on its heavy atoms can change the masses markedly.", "Values are capped at 50 mₑ. A heavier mass is only rough, and the interpolation's noise can make it far too light.", "Coordinates of k are in the reciprocal axes of the conventional cell."], "caution": "Some of these results are doubtful; see the notes after them.", "structure": {"cell": {"a": 6.754, "b": 10.951, "c": 6.206, "beta": 107.94}, "sites": [["Rb", "4e", 0, 0.168, 0.25], ["Ir", "4e", 0, 0.5005, 0.25], ["O", "8f", 0.0038, 0.3849, 0.5266], ["O", "8f", 0.2359, 0.0375, 0.6627]], "relaxed_in": "r²SCAN", "starting_structure": "a calculated one from the Alexandria database"}, "values": {"electron_mass_mₑ": 11, "electron_masses_by_direction_mₑ": {"at 12° from c": 6.8, "at 12° from the normal to the bc plane": 8.6, "along b": "over 50"}, "electron_density_of_states_mass_mₑ": 15, "effective_density_of_conduction_states_at_300_K_per_cm3": 1.5e+21, "conduction_bottom_at": "near k = (0.07, 1, −0.21)", "distance_to_the_next_conduction_band_eV": 0.0, "hole_mass_mₑ": 2.2, "hole_masses_by_direction_mₑ": {"along c": 0.78, "along b": 18, "normal to the bc plane": 31}, "hole_density_of_states_mass_mₑ": 10, "effective_density_of_valence_states_at_300_K_per_cm3": 8.2e+20, "valence_top_at": "near k = (0.01, 1, −0.38)", "distance_to_the_next_valence_band_eV": 0.0}, "ground_state": {"method": "r²SCAN", "program": "dft", "energy_above_hull_meV_per_atom": 21, "magnetic_order": "none"}, "notes_on_the_results": {"notes": ["Electrons, whose edge lies at a point near k = (0.07, 1, −0.21): 6.85 mₑ at 12° from c, 8.61 at 12° from the normal to the bc plane and 68 along b, with a harmonic mean of 10.8. Their density-of-states mass, with all bands and valleys, is 15.3 mₑ. At the edge's own wavevector, the next band lies 0.28 eV higher. Among the states within 0.1 eV of the edge, that vertical distance falls to zero.", "The gap of these bands, 0.75 eV, is well under HSE06's with spin–orbit coupling, 1.93, so their edges may be other states than the real ones, or have other shapes.", "The remaining notes are on the crystal's structure and ground state.", "In our tests on compounds of Rh, Ir, Pd, Pt or Au with oxygen or a halogen, so narrow a gap in r²SCAN was typically 45 to 65% narrower than HSE06's, which may itself be too wide."], "on_the_method": {"known_error": "We have no test on bands as narrow as its electrons', whose masses depend strongly on the functional, and whose real carriers often hop as small polarons."}}, "run_times": {"this_property": ["r²SCAN single point with band energies, 6 runs (12 atoms, 5×5×5 k-mesh): from 4 s (bands at 68 k-points) to 19 s (bands at 320 k-points) on 16 vCPUs, summing to 61 s.", "r²SCAN single point with band energies (12 atoms, 5×5×5 k-mesh, bands at 2 k-points): 13 s on 4 vCPUs (Intel Xeon).", "BoltzTraP2, band interpolation and Boltzmann transport (12 atoms, 4 bands, 653 irreducible k-points): 29 s on 4 vCPUs (AMD EPYC).", "Together these used 19 vCPU-minutes."]}}